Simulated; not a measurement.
{"formula": "TlI", "space_group": "Pm-3m", "property": "the optical frequencies, with the atoms that move in each", "method": {"name": "lattice dynamics at Γ, starting from the crystal as relaxed in RPBE", "program": "our DFT code", "run_in": "RPBE", "as_run": ["Our DFT code calculated the vibrations at Γ by perturbation theory in RPBE, for the relaxed crystal."], "by_quantity": ["highest phonon at Γ without LO–TO splitting: RPBE; negative for an imaginary frequency, so the structure is unstable in this method"], "in_general": "The harmonic frequencies at the zone centre of the primitive cell are calculated in the ground state's own method and magnetic order, for a metal or an insulator. They leave out the longitudinal shift, anharmonicity and the rest of the zone, so they can't show that a crystal is stable. Against 15 or more crystals' measurements, r²SCAN's and HSE06's highest frequency was typically 2 or 3% off, more if soft. Our DFT code gives the force constants, or VASP the forces on displaced atoms, from which our own scripts take them. The scripts impose the crystal's symmetry and the acoustic sum rule, and find the modes.", "caveats": ["An imaginary frequency means that in RPBE the crystal would distort along that vibration."]}, "notes": ["Our DFT code calculated the vibrations at Γ by perturbation theory in RPBE, for the relaxed crystal."], "caution": "Some of these results are doubtful; see the notes after them.", "values": {"lowest_optical_vibration_at_Γ_in_cm⁻¹": -25, "highest_vibration_at_Γ_without_the_longitudinal_shift_in_cm⁻¹": -25}, "structure": {"cell": {"a": 4.445}, "sites": [["Tl", "1a", 0, 0, 0], ["I", "1b", 0.5, 0.5, 0.5]], "relaxed_in": "RPBE", "starting_structure": "a calculated one from the Materials Project"}, "notes_on_the_results": {"notes": ["Optical vibrations at Γ in cm⁻¹: 25i (×3). Its kinetic energy is 62% I and 38% Tl. In a polar crystal these are the transverse frequencies.", "An imaginary frequency means that in RPBE the crystal would distort along that vibration. Moving the atoms along the vibration at 25i cm⁻¹ would lower the space group to P4mm, R3m or Amm2, or further, depending on how its components are combined.", "With an imaginary vibration, no element's frequency in step with its copies is given, nor the root mean square of all."]}, "run_times": {"this_calculation": ["Our DFT code, RPBE DFPT Γ-point phonons with their ground state (2 atoms, 256 k-points): 16 s on 4 vCPUs (Intel Xeon)."]}}